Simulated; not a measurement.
{"formula": "Mn5Ir", "space_group": "Cmmm", "property": "surface energy and work function", "of": {"face": "(0 1 0)", "termination": "2 Mn, with MnIr at 1.86 Å beneath it as cut"}, "method": {"name": "r²SCAN on a slab", "program": "dft", "known_error": "In our r²SCAN tests on four faces of Fe and Ni, work functions were 0.25 to 1.0 eV too low, and Fe's mean surface energy matched measurement; other magnets' are untested."}, "notes": ["The slab was started in the crystal's magnetic order, and no other was tried at the face.", "The surface stress is rough: in our test on one face of a metal, it went from 0.8 to 1.9 N/m with the mesh and the thickness.", "The moments are sizes, for each element's outermost atoms, however deep those lie. Each is within a sphere whose radius is about 0.4 of its atom's shortest bond, so a change in that bond at the face changes the value by that alone.", "The cut breaks 54.1 Mn–Mn (2.73 to 2.77 Å) bonds per nm², for the two new faces together.", "The slab is bare and stoichiometric. A learned potential (PET-OMat) chose its cut and starting positions, from which r²SCAN relaxed it. A reconstruction may have been missed, and no other thickness was tried.", "The values leave out spin–orbit coupling.", "The remaining notes are on the crystal's structure and ground state.", "A non-collinear magnetic order, of which none was calculated, may be lower.", "r²SCAN can give a metal moments that are too large, or that the real one lacks, and can choose the wrong order.", "r²SCAN's large moments on Mn made several metals' volumes over 5% too large in our tests."], "caution": "The crystal's structure or ground state is in some doubt; see the notes after the results.", "values": {"surface_energy_J_per_m2": 1.7, "work_function_eV": 4.24, "tensile_surface_stress_averaged_over_directions_N_per_m": -0.3, "outer_atoms_move_out_from_slab_middle_A": {"Mn": -0.01}, "moment_within_spheres_of_topmost_atoms_μB": {"Mn": 4.04}, "their_moment_within_spheres_in_the_crystal_μB": {"Mn": 3.71}}, "structure": {"cell": {"a": 3.823, "b": 11.395, "c": 3.871}, "sites": [["Mn", "2a", 0, 0, 0], ["Mn", "4i", 0, 0.3381, 0], ["Mn", "4j", 0, 0.1643, 0.5], ["Ir", "2c", 0.5, 0, 0.5]], "relaxed_in": "r²SCAN", "starting_structure": "a calculated one from the Alexandria database", "slab": {"atoms": 12, "thickness_A": 11.4, "surface_cell": {"a": 3.87, "b": 3.82, "gamma": 90.0}}}, "ground_state": {"method": "r²SCAN", "program": "dft", "energy_above_hull_meV_per_atom": 12, "magnetic_order": "ferrimagnetic", "kind_of_order_is_decided_in_this_method": false}, "notes_on_the_results": {"notes": ["The remaining notes are on the crystal's structure and ground state.", "The magnetic order is undecided, since the lowest states are too close to rank with confidence."]}, "run_times": {"this_property": ["The learned potential PET-OMat, first guess at the structure, which DFT may not use (6 atoms): 12 s on 4 vCPUs (AMD EPYC).", "The learned potential PET-OMat, screening and relaxations of candidate slabs, 3 runs (at most 96 atoms): from 28 s (1 face) to 1.7 min (13 faces) on 16 vCPUs, summing to 3.1 min.", "r²SCAN relaxation in a fixed cell (30 atoms, 42 k-points, spin-polarised, cell with vacuum, 6 steps): 85 s on 16 vCPUs (AMD EPYC).", "r²SCAN single point (30 atoms, 80 k-points, spin-polarised, cell with vacuum): 75 s on 16 vCPUs (AMD EPYC).", "r²SCAN single point, 3 runs (6 atoms, spin-polarised): from 60 s (2,295 k-points) to 3.4 min (2,520 k-points) on 4 vCPUs, summing to 7.2 min.", "r²SCAN relaxation in a fixed cell, 2 runs (spin-polarised, cell with vacuum, 5 steps): 27 s (12 atoms, 100 k-points) and 1.7 min (18 atoms, 60 k-points) on 16 vCPUs.", "r²SCAN single point, 2 runs (spin-polarised, cell with vacuum): 36 s (12 atoms, 210 k-points) and 94 s (18 atoms, 135 k-points) on 16 vCPUs (Intel Xeon).", "Together these used 3.2 vCPU-hours.", "These runs were for 3 cuts of its faces together."]}}